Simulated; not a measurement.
{"formula": "Cs5RbAu6", "space_group": "Immm", "property": "electric field gradients and quadrupole couplings", "method": {"name": "r²SCAN", "program": "dft", "known_error": "These runs use's own PAW data, which differ from the ground state's."}, "notes": ["The gradients are for atoms at rest. Vzz is the tensor's principal value of largest size. A coupling is the size of eQVzz/h, for the isotope's tabulated quadrupole moment Q (Stone, IAEA, INDC(NDS)-0833, 2021). A site's number counts its element's sites in the structure's order.", "Spin–orbit coupling is left out, which can move the gradients at and beside Au. In our tests it moved some heavy elements' by next to nothing, and Bi's in Bi₂Se₃ by over half.", "The remaining notes are on the crystal's structure and ground state.", "In an intermetallic compound, boride, carbide or silicide of a transition metal, the gap in r²SCAN can be too wide as well as too narrow."], "values": {"sites": {"Cs1": {"Vzz_1e21_V_per_m2": -1.47, "asymmetry": 0.77, "isotope": "133Cs", "quadrupole_coupling_size_MHz": 0.122, "highest_NQR_line_MHz": 0.025}, "Cs2": {"Vzz_1e21_V_per_m2": 0.88, "asymmetry": 0.57, "isotope": "133Cs", "quadrupole_coupling_size_MHz": 0.073, "highest_NQR_line_MHz": 0.015}, "Cs3": {"Vzz_1e21_V_per_m2": -0.16, "asymmetry": 0.66, "isotope": "133Cs", "quadrupole_coupling_size_MHz": 0.013, "highest_NQR_line_MHz": 0.003}, "Rb": {"Vzz_1e21_V_per_m2": 0.32, "asymmetry": 0.07, "isotope": "87Rb", "quadrupole_coupling_size_MHz": 1.04, "highest_NQR_line_MHz": 0.522}, "Au1": {"Vzz_1e21_V_per_m2": -0.24, "asymmetry": 0.16, "Vzz_axis": "along b", "isotope": "197Au", "quadrupole_coupling_size_MHz": 3.16, "highest_NQR_line_MHz": 1.59}, "Au2": {"Vzz_1e21_V_per_m2": -0.21, "asymmetry": 0.41, "Vzz_axis": "at 41° to its shortest bond (to Rb)", "isotope": "197Au", "quadrupole_coupling_size_MHz": 2.76, "highest_NQR_line_MHz": 1.42}}}, "structure": {"cell": {"a": 6.013, "b": 8.482, "c": 18.026}, "sites": [["Cs", "2a", 0, 0, 0], ["Cs", "4i", 0, 0, 0.3306], ["Cs", "4j", 0.5, 0, 0.165], ["Rb", "2d", 0.5, 0, 0.5], ["Au", "4h", 0, 0.2381, 0.5], ["Au", "8l", 0, 0.256, 0.1634]], "relaxed_in": "r²SCAN", "starting_structure": "a calculated one from the Alexandria database"}, "ground_state": {"method": "r²SCAN", "program": "dft", "energy_above_hull_meV_per_atom": 11, "magnetic_order": "none"}, "notes_on_the_results": {"notes": ["By Löwdin's projections in the DFT code, Au1's d orbitals hold 9.85 electrons, and dxy + dx²−y² − (dxz + dyz)/2 − dz² is 0.00, with z along the axis of Vzz; Au2's d orbitals hold 9.83 electrons, and dxy + dx²−y² − (dxz + dyz)/2 − dz² is 0.00, with z along the axis of Vzz. These counts move charge from anions to cations, so they compare only between sites with like neighbours, and to about 0.03 electron. A positive imbalance makes Vzz more positive, but uneven p orbitals, which aren't counted, often outweigh it.", "The gradient at Au1 and Au2 is less sure than the known error says. Those of linear gold(I) were 11 to 38% too small, and those of square-planar gold(III) up to 1.9 mm/s off, most of all where the measured one is near zero."]}, "run_times": {"this_property": ["r²SCAN single point with electric field gradients (12 atoms, 72 k-points): 39 s on 4 vCPUs (Intel Xeon).", "r²SCAN single point (12 atoms, 72 k-points): 23 s on 4 vCPUs (Intel Xeon).", "Together these used 4.1 vCPU-minutes."]}}